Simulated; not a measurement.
{"formula": "Hf6MnSb2", "space_group": "P-62m", "property": "Bader charges", "method": {"name": "r²SCAN, with Bader's analysis of the density", "program": "our DFT code", "known_error": "In our tests on over 100 crystals, our DFT code's and VASP's mean charges of an element differed by 0.01 e in the median, and by about 0.3 e at most, in perchlorates, where our DFT code's match a calculation with all the electrons."}, "notes": ["Sites are numbered by element in the order of the structure's list, and are given only where an element's atoms differ by 0.05 e or more.", "A Bader charge is not an oxidation state: in a salt it's usually smaller, and in an alloy it also counts how the atoms share the space.", "Our own script averages the atoms' charges, and gives any maximum of the density on a bond between two like atoms of a non-metal or metalloid to those atoms.", "Electrons between the atoms, as in an electride, count as an atom's unless the density has a maximum there.", "The values leave out spin–orbit coupling.", "The remaining notes are on the crystal's structure and ground state.", "r²SCAN can give a metal moments that are too large, or that the real one lacks, and can choose the wrong order."], "values": {"mean_charges_e": {"Hf": 0.94, "Mn": -1.93, "Sb": -1.85}, "charges_of_unlike_sites_e": {"Hf1": 0.98, "Hf2": 0.89}, "mean_basin_volumes_Å3": {"Hf": 17.9, "Mn": 21.3, "Sb": 29.8}}, "structure": {"cell": {"a": 7.664, "c": 3.696}, "sites": [["Hf", "3f", 0.3961, 0, 0], ["Hf", "3g", 0.7583, 0, 0.5], ["Mn", "1a", 0, 0, 0], ["Sb", "2d", "1/3", "2/3", 0.5]], "relaxed_in": "r²SCAN", "starting_structure": "a calculated one from the Open Quantum Materials Database"}, "ground_state": {"method": "r²SCAN", "program": "our DFT code", "energy_above_hull_meV_per_atom": 0, "magnetic_order": "antiferromagnetic"}, "run_times": {"this_property": ["Our DFT code, r²SCAN single point with Bader charges (18 atoms, 312 k-points, spin-polarised): 3.5 min on 16 vCPUs (AMD EPYC)."]}}